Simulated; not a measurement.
{"formula": "HfN", "space_group": "Fm-3m", "property": "relaxed structure and ground state", "method": {"name": "revPBE+D3", "program": "dft", "in_general": "The crystal is relaxed with density functional theory in a plane-wave PAW code, using revPBE+D3, with spin. That is revPBE, a GGA functional, with the D3(BJ) correction for dispersion forces. DFT starts from a learned potential's guess (PET-MAD or PET-OMat) where that lies near the starting structure, and from the starting structure too where the guess goes far. A few collinear magnetic orders are tried wherever a moment survives, and the relaxation keeps the starting symmetry unless such an order lowers it. All this is at 0 K, for perfectly ordered crystals, without zero-point energy, spin–orbit coupling or a Hubbard U."}, "structure": {"cell": {"a": 4.508}, "sites": [["Hf", "4a", 0, 0, 0], ["N", "4b", 0.5, 0.5, 0.5]], "relaxed_in": "revPBE+D3", "starting_structure": "a measured one from the Crystallography Open Database", "before_relaxation": {"space_group": "Fm-3m", "cell": {"a": 4.518}, "sites": [["Hf", "4a", 0, 0, 0], ["N", "4b", 0.5, 0.5, 0.5]]}}, "values": {"volume_Å3_per_atom": 11.45, "density_g_per_cm3": 13.95, "formation_energy_eV_per_atom": -1.794, "band_gap_eV": 0.0, "magnetic_order": "none"}, "measured": ["Measured at an unlisted temperature: a = 4.518 Å (Rudy, Metallurgical Transactions 1, 1249, 1970; COD 1539063). The relaxed volume is 0.7% smaller."], "notes_on_the_results": {"notes": ["Relaxed HfN: space group Fm-3m, 2 atoms in the primitive cell, 11.45 Å³ per atom, 13.95 g/cm³", "Neighbours: Hf has 6 N at 2.25 Å and 12 Hf at 3.19 Å [HfN₆ octahedron]. N has 6 Hf at 2.25 Å.", "Formation energy: −1.794 eV per atom, from hcp Hf (space group P6_3/mmc) and N₂ molecules.", "Magnetism: no moments. No lower state came from starting with parallel spins.", "Band gap (revPBE+D3): none, so it is a metal. The density of states at the Fermi level, averaged over about 0.1 eV, is 0.30 per eV per atom."]}, "run_times": {"this_calculation": ["revPBE+D3 single point, 4 runs (2 atoms): from 3 s (13×13×13 k-mesh, light settings) to 5 s (13×13×13 k-mesh, spin-polarised, light settings) on 4 vCPUs (Intel Xeon), summing to 16 s.", "revPBE+D3 relaxation, 2 runs (2 atoms): 16 s (21×21×21 k-mesh, 3 steps) and 26 s (16×16×16 k-mesh, 5 steps) on 4 vCPUs (Intel Xeon).", "revPBE+D3 single point with band energies (2 atoms, 12×12×12 k-mesh, bands at 298 k-points): 2 s on 4 vCPUs (Intel Xeon).", "s-dftd3, D3 dispersion energies at several volumes (2 atoms): 1 s on 4 vCPUs (AMD EPYC).", "Together these used 4.1 vCPU-minutes."]}}